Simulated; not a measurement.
{"formula": "Mg4Rh2SnSi", "space_group": "P-6m2", "property": "Bader charges", "method": {"name": "r²SCAN, with Bader's analysis of the density", "program": "our DFT code", "known_error": "In our tests on over 100 crystals, our DFT code's and VASP's mean charges of an element differed by 0.01 e in the median, and by about 0.3 e at most, in perchlorates, where our DFT code's match a calculation with all the electrons."}, "notes": ["A Bader charge is not an oxidation state: in a salt it's usually smaller, and in an alloy it also counts how the atoms share the space.", "Our own script averages the atoms' charges, and gives any maximum of the density on a bond between two like atoms of a non-metal or metalloid to those atoms.", "Electrons between the atoms, as in an electride, count as an atom's unless the density has a maximum there.", "The values leave out spin–orbit coupling."], "structure": {"cell": {"a": 4.362, "c": 8.75}, "sites": [["Mg", "2g", 0, 0, 0.3378], ["Mg", "2h", "1/3", "2/3", 0.1773], ["Rh", "1a", 0, 0, 0], ["Rh", "1d", "1/3", "2/3", 0.5], ["Sn", "1e", "2/3", "1/3", 0], ["Si", "1f", "2/3", "1/3", 0.5]], "relaxed_in": "r²SCAN", "starting_structure": "a calculated one from the Open Quantum Materials Database"}, "values": {"mean_charges_e": {"Mg": 1.53, "Rh": -2.61, "Sn": -0.34, "Si": -0.55}, "mean_basin_volumes_Å3": {"Mg": 6.7, "Rh": 34.0, "Sn": 26.2, "Si": 23.4}}, "ground_state": {"method": "r²SCAN", "program": "our DFT code", "energy_above_hull_meV_per_atom": 59, "magnetic_order": "none"}, "run_times": {"this_property": ["Our DFT code, r²SCAN single point with Bader charges (8 atoms, 864 k-points): 18 s on 4 vCPUs (AMD EPYC)."]}}